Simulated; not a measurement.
{"formula": "Na2CuNbS4", "space_group": "P-42m", "property": "band gap", "method": {"name": "HSE06, without phonons or spin–orbit coupling, but for the values that name the coupling", "program": "dft", "known_error": "In our tests on nine compounds of Cu with an early transition metal, HSE06 was usually too wide, by 0.3 eV on average, and in two such oxides of Ag it was within 0.25."}, "values": {"band_gap_eV": 3.01, "gap_type": "indirect", "valence_top_at": "R", "conduction_bottom_at": "Γ", "least_direct_gap_eV": 3.18, "least_direct_gap_at": "Z", "band_gap_with_spin_orbit_eV": 3.0}, "structure": {"cell": {"a": 6.809, "c": 5.504}, "sites": [["Na", "2e", 0.5, 0, 0], ["Cu", "1b", 0.5, 0.5, 0.5], ["Nb", "1d", 0.5, 0.5, 0], ["S", "4n", 0.3078, 0.3078, 0.2472]], "relaxed_in": "r²SCAN+rVV10", "starting_structure": "a calculated one from the Open Quantum Materials Database"}, "ground_state": {"method": "r²SCAN+rVV10", "program": "dft", "energy_above_hull_meV_per_atom": 76, "band_gap_eV": 2.17, "magnetic_order": "none"}, "notes_on_the_results": {"notes": ["The gap with spin–orbit coupling is HSE06's, less the 0.01 eV that the coupling takes from the gap in r²SCAN on this structure."]}, "run_times": {"this_property": ["HSE06 single point with band energies (8 atoms, 36 k-points, bands at 4 k-points): 14 s on 16 vCPUs (Intel Xeon).", "r²SCAN single point, 2 runs (8 atoms): 6 s (36 k-points) and 22 s (144 k-points) on 4 vCPUs (Intel Xeon).", "r²SCAN single point with band energies, 3 runs (8 atoms, 36 k-points): from 6 s (bands at 8 k-points) to 16 s (bands at 49 k-points) on 4 vCPUs (Intel Xeon), summing to 31 s.", "r²SCAN+SOC single point with band energies (8 atoms, 36 k-points, with a search for the band edges over many further k-points): 29 s on 16 vCPUs (Intel Xeon).", "Together these used 15 vCPU-minutes.", "Of these, the runs added for a study of the band edges with spin–orbit coupling (methods run: r²SCAN, r²SCAN+SOC) used 12 vCPU-minutes.", "A calculation may also rest on runs that weren't added for it."]}}